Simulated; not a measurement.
{"formula": "HfTi5C4", "space_group": "C2/m", "property": "plasma frequency and Fermi velocity", "method": {"name": "r²SCAN", "program": "The DFT code and BoltzTraP2 26.3.1", "known_error": "In our tests on 28 metals, its plasma frequencies missed the measured ones by 13% in the median and were mostly too high, most of all in the magnets Fe and FeSn, at 1.7 and 2.6 times the measured."}, "notes": ["BoltzTraP2 interpolated the bands from 1171 irreducible k-points. The sums over the Fermi surface are at 300 K, without spin–orbit coupling. The plasma frequency is Drude's, unscreened. All electrons are taken to have one mean free path λ, which isn't calculated. Correlations that make electrons heavier are left out."], "structure": {"cell": {"a": 13.464, "b": 3.132, "c": 6.217, "beta": 104.72}, "sites": [["Hf", "2a", 0, 0, 0], ["Ti", "2c", 0, 0, 0.5], ["Ti", "4i", 0.334, 0, 0.1443], ["Ti", "4i", 0.3346, 0, 0.6784], ["C", "4i", 0.1738, 0, 0.098], ["C", "4i", 0.4971, 0, 0.7349]], "relaxed_in": "r²SCAN", "starting_structure": "a calculated one from the Alexandria database"}, "values": {"plasma_frequency_eV": 2.14, "rms_fermi_velocity_1e5_m_per_s": 2.01, "resistivity_times_mean_free_path_1e-16_ohm_m2": 25.9, "lowest_plasma_frequency_eV": 1.64, "highest_plasma_frequency_eV": 2.76, "resistivity_times_mean_free_path_along_best_axis_1e-16_ohm_m2": 17.4, "resistivity_times_mean_free_path_along_worst_axis_1e-16_ohm_m2": 38.3}, "ground_state": {"method": "r²SCAN", "program": "dft", "energy_above_hull_meV_per_atom": 94, "magnetic_order": "none"}, "notes_on_the_results": {"notes": ["The plasma frequency is 2.76 eV along b, 1.84 at 8° from [10−1] and 1.64 at 30° from the normal to the ab plane, with a root mean square of 2.14. On their own k-mesh, these sums have 0.55 states per eV and atom at the Fermi level.", "The resistivity times λ is 17.4 × 10⁻¹⁶ Ω m² along b, 30.8 at 3° from a and 38.3 at 3° from the normal to the ab plane, with a harmonic mean of 25.9."]}, "run_times": {"this_property": ["r²SCAN single point with band energies, 5 runs (10 atoms, 405 k-points): from 10 s (bands at 168 k-points) to 24 s (bands at 429 k-points) on 16 vCPUs (AMD EPYC), summing to 80 s.", "BoltzTraP2, band interpolation and Boltzmann transport, 3 runs (10 atoms, 6 bands): from 4 s (168 irreducible k-points) to 9 s (1,171 irreducible k-points) on 4 vCPUs (AMD EPYC), summing to 17 s.", "Together these used 22 vCPU-minutes."]}}